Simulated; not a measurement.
{"formula": "C8H7FO3", "space_group": "C2", "property": "band gap", "method": {"name": "HSE06, without phonons or spin–orbit coupling, but for the values that name the coupling", "program": "dft", "known_error": "In our tests on crystals of molecules or rare-gas atoms, HSE06's gap was 2 to 4.6 eV narrower than our G₀W₀'s and 3.8 narrower than one measured band gap, though 0.3 above one edge of absorption."}, "notes": ["Coordinates of k are in the reciprocal axes of the conventional cell."], "structure": {"cell": {"a": 8.313, "b": 5.781, "c": 15.466, "beta": 104.82}, "sites": [["C", "4c", -0.0012, 0.0019, 0.28], ["C", "4c", 0.0428, 0.0106, 0.3729], ["C", "4c", 0.0724, 0.9864, 0.132], ["C", "4c", 0.1203, 1, 0.2327], ["C", "4c", 0.1221, 0.7566, 0.0986], ["C", "4c", 0.1657, 0.5155, 0.6285], ["C", "4c", 0.2099, 0.0165, 0.4162], ["C", "4c", 0.212, 0.5076, 0.7212], ["H", "4c", 0.0504, 0.0134, 0.5894], ["H", "4c", 0.0636, 0.997, 0.8923], ["H", "4c", 0.0363, 0.5205, 0.5915], ["H", "4c", 0.0964, 0.4268, 0.1092], ["H", "4c", 0.1318, 0.9957, 0.7555], ["H", "4c", 0.117, 0.5091, 0.7579], ["H", "4c", 0.1984, 0.1114, 0.0488], ["O", "4c", 0.0628, 0.5778, 0.1323], ["O", "4c", 0.1473, 0.1688, 0.0949], ["O", "4c", 0.2072, 0.7483, 0.045], ["F", "4c", 0.2456, 0.5238, 0.4932]], "relaxed_in": "r²SCAN+rVV10", "starting_structure": "a measured one from the Crystallography Open Database"}, "values": {"band_gap_eV": 4.44, "gap_type": "indirect", "valence_top_at": "zone-boundary point k = (1, 0, −0.5)", "conduction_bottom_at": "Γ", "least_direct_gap_eV": 4.53, "least_direct_gap_at": "Γ", "band_gap_with_spin_orbit_eV": 4.44}, "ground_state": {"method": "r²SCAN+rVV10", "program": "dft", "energy_above_hull_meV_per_atom": 234, "band_gap_eV": 3.68, "magnetic_order": "none"}, "notes_on_the_results": {"notes": ["Spin–orbit coupling doesn't change the gap in r²SCAN on this structure, and so is taken not to change HSE06's."]}, "run_times": {"this_property": ["HSE06 single point with band energies (38 atoms, 15 k-points, bands at 6 k-points): 16 s on 16 vCPUs (AMD EPYC).", "r²SCAN single point (38 atoms, 24 k-points): 8 s on 4 vCPUs (AMD EPYC).", "r²SCAN single point (38 atoms, 120 k-points): 9 s on 16 vCPUs (AMD EPYC).", "r²SCAN single point with band energies, 2 runs (38 atoms, 24 k-points): 12 s (bands at 78 k-points) and 14 s (bands at 28 k-points) on 16 vCPUs.", "r²SCAN+SOC single point with band energies (38 atoms, 24 k-points, with a search for the band edges over many further k-points): 53 s on 16 vCPUs (AMD EPYC).", "Together these used 28 vCPU-minutes.", "Of these, the runs added for a study of the band edges with spin–orbit coupling (methods run: r²SCAN, r²SCAN+SOC) used 24 vCPU-minutes.", "A calculation may also rest on runs that weren't added for it."]}}